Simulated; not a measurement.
{"formula": "HfZr2IrAu2In3", "space_group": "Amm2", "property": "Mössbauer parameters", "of": {"nucleus": "193Ir"}, "method": {"name": "r²SCAN", "program": "dft", "known_error": "These runs use's own PAW data, which differ from the ground state's."}, "notes": ["Spin–orbit coupling is left out, which can move the gradients at and beside Hf, Ir, Au and In. In our tests it moved some heavy elements' by next to nothing, and Bi's in Bi₂Se₃ by over half."], "values": {"sites": {"Ir": {"isomer_shift_mm_per_s": 0.71, "quadrupole_splitting_mm_per_s": -0.33, "Vzz_1e21_V_per_m2": -2.05, "asymmetry": 0.51, "Vzz_axis": "along a"}}}, "structure": {"cell": {"a": 4.087, "b": 12.351, "c": 7.178}, "sites": [["Hf", "2a", 0, 0, 0], ["Zr", "4d", 0, 0.1991, 0.4067], ["Ir", "2a", 0, 0, 0.6109], ["Au", "4e", 0.5, 0.1639, 0.104], ["In", "2b", 0.5, 0, 0.3541], ["In", "4e", 0.5, 0.1289, 0.7312]], "relaxed_in": "r²SCAN", "starting_structure": "a calculated one from the Open Quantum Materials Database"}, "ground_state": {"method": "r²SCAN", "program": "dft", "energy_above_hull_meV_per_atom": 84, "magnetic_order": "none"}, "notes_on_the_results": {"notes": ["The parameters are for atoms at rest. Velocities are for the γ ray of 73 keV. The splitting has the sign of eQVzz, for the ground level's tabulated quadrupole moment Q of +751 mb (Stone, IAEA, INDC(NDS)-0833, 2021).", "By Löwdin's projections in the DFT code, Ir's d orbitals hold 8.10 electrons, and dxy + dx²−y² − (dxz + dyz)/2 − dz² is −0.08, with z along the axis of Vzz. These counts move charge from anions to cations, so they compare only between sites with like neighbours, and to about 0.03 electron. A positive imbalance makes Vzz more positive, but uneven p orbitals, which aren't counted, often outweigh it.", "The isomer shift is against Ir metal, from the density at the nucleus by a straight line that is fitted to the measured shifts of 7 sites. So few sites make the known error itself unsure, and five of them are complex ions, which we calculated in salts of our own choice."]}, "run_times": {"this_property": ["r²SCAN single point with electric field gradients (9 atoms, 2,448 k-points): 39 s on 16 vCPUs (Intel Xeon).", "r²SCAN single point with electric field gradients on a coarser k-mesh as a check (9 atoms, 1,056 k-points): 2.9 min on 4 vCPUs (Intel Xeon).", "r²SCAN single point (9 atoms, 480 k-points): 42 s on 4 vCPUs (AMD EPYC).", "Together these used 25 vCPU-minutes."]}}